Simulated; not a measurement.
{"formula": "AcCo2PaO6", "space_group": "R-3", "property": "effective masses", "method": {"name": "r²SCAN+U without spin–orbit coupling or phonons, as the bare bands' conductivity masses, averaged over each edge's carriers at 300 K", "program": "The DFT code and BoltzTraP2 26.3.1"}, "notes": ["A carrier's mass is the harmonic mean over directions.", "The distance to the next band is the least at one k-point, among the states within 0.1 eV of the edge.", "A density-of-states mass is that of one band with both spins which would hold as many carriers.", "The moments are held in their order, which a real crystal may have lost at 300 K. Another order, even of nearly the same energy, can halve or double a heavy mass.", "These masses can depend strongly on the U, and with the same U two codes differed by a quarter in one of our tests. Real carriers in such a crystal may hop as small polarons, which are left out.", "In reality an actinide's 5f bands are much changed by spin–orbit coupling and by correlation, which are left out, so the figures for any edge that is made of them are only a rough guide.", "Coordinates of k are in the reciprocal axes of the conventional cell.", "The remaining notes are on the crystal's structure and ground state.", "Few compounds of Pa have been made, so a missing competing phase is likelier than usual.", "In our tests on oxides, the gap in r²SCAN with a U missed measured ones by 0.5 eV on average, and was about as often too wide as too narrow.", "With spin–orbit coupling a gap in r²SCAN+U is usually too narrow, so it needn't be nearer the real one than the gap without.", "r²SCAN+U can choose the wrong magnetic order, or give one to a crystal that really has none."], "caution": "Some of these results are doubtful; see the notes after them.", "structure": {"cell": {"a": 5.501, "c": 17.72}, "sites": [["Co", "6c", 0, 0, 0.1842], ["Ac", "3a", 0, 0, 0], ["Pa", "3b", 0, 0, 0.5], ["O", "18f", 0.0007, 0.3192, 0.1026]], "relaxed_in": "r²SCAN+U (U = 2.3 eV on Co)", "starting_structure": "a calculated one from the Alexandria database"}, "values": {"electron_mass_mₑ": 5.0, "electron_masses_by_direction_mₑ": {"in the ab plane": 4.8, "along c": 5.4}, "electron_density_of_states_mass_mₑ": 2.7, "effective_density_of_conduction_states_at_300_K_per_cm3": 1.1e+20, "conduction_bottom_at": "zone-boundary point k = (0, 0, 1.5)", "distance_to_the_next_conduction_band_of_its_spin_eV": 0.21, "distance_to_the_conduction_bottom_of_the_other_spin_eV": 0.23, "hole_mass_mₑ": 3.0, "hole_masses_by_direction_mₑ": {"in the ab plane": 3.1, "along c": 3.0}, "hole_density_of_states_mass_mₑ": 3.0, "effective_density_of_valence_states_at_300_K_per_cm3": 1.3e+20, "valence_top_at": "Γ", "distance_to_the_next_valence_band_of_its_spin_eV": 0.0, "distance_to_the_valence_top_of_the_other_spin_eV": 0.17}, "ground_state": {"method": "r²SCAN+U", "program": "dft", "energy_above_hull_meV_per_atom": 134, "magnetic_order": "ferromagnetic", "kind_of_order_is_decided_in_this_method": false}, "notes_on_the_results": {"notes": ["Two bands of one spin meet at the valence top, to within 5 meV.", "The remaining notes are on the crystal's structure and ground state.", "The magnetic order is undecided, since the lowest states are too close to rank with confidence.", "The gap depends on the order: in r²SCAN+U and on the same k-points, another state, with opposed spins and no net moment, has a gap that is 0.13 eV wider."], "on_the_method": {"known_error": "We have no test on magnets or on bands as narrow as its electrons' and holes', whose masses depend strongly on the functional and the U, and whose real carriers often hop as small polarons."}}, "run_times": {"this_property": ["r²SCAN+U single point with band energies, 4 runs (10 atoms, 392 k-points, spin-polarised): from 30 s (bands at 74 k-points) to 3.1 min (bands at 320 k-points) on 16 vCPUs (Intel Xeon), summing to 4.9 min.", "BoltzTraP2, band interpolation and Boltzmann transport (10 atoms, 11 bands, 285 irreducible k-points): 13 s on 4 vCPUs (Intel Xeon).", "Together these used 80 vCPU-minutes."]}}